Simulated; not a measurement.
{"formula": "FePdCl6", "space_group": "C2/c", "property": "refractive index and optical absorption", "method": {"name": "r²SCAN+U+rVV10 by independent particles, moved to HSE06's gap, without excitons, local fields, phonons or spin–orbit coupling", "program": "dft", "known_error": "We have no test on magnets, and in our tests on 54 other crystals with direct gaps over 1.2 eV, it missed the refractive index measured below the gap by 3% on average."}, "notes": ["The onsets share the error of HSE06's gap. In our tests on 44 magnetic insulators of 3d metals, HSE06 missed the measured gap, mostly an edge of absorption, by 0.7 eV on average, and was usually too wide.", "The remaining notes are on the crystal's structure and ground state.", "r²SCAN+U+rVV10 can choose the wrong magnetic order, or give one to a crystal that really has none."], "caution": "Some of these results are doubtful; see the notes after them.", "structure": {"cell": {"a": 6.169, "b": 10.374, "c": 11.494, "beta": 92.26}, "sites": [["Fe", "4e", 0, 0.0086, 0.25], ["Pd", "4e", 0, 0.6688, 0.25], ["Cl", "8f", 0.149, 0.1672, 0.8667], ["Cl", "8f", 0.1768, 0.4892, 0.8648], ["Cl", "8f", 0.1669, 0.1569, 0.376]], "relaxed_in": "r²SCAN+U+rVV10 (U = 2.5 eV on Fe)", "starting_structure": "a calculated one from the Open Quantum Materials Database"}, "values": {"refractive_index_at_long_wavelengths": 2.25, "electronic_permittivity": 5.07, "refractive_index_at_589_nm": 2.47, "refractive_index_at_589_nm_by_polarisation": {"at 17° from c": 2.33, "at 19° from a": 2.49, "along b": 2.59}, "birefringence_at_long_wavelengths": 0.165, "birefringence_at_589_nm": 0.254, "abbe_number": null, "onset_of_direct_absorption_at_1_per_μm_eV": 1.91, "onset_above_band_gap_eV": 0.04, "onset_of_direct_absorption_at_10_per_μm_eV": 2.9, "direct_absorption_at_589_nm_per_μm": 1.6, "efficiency_of_an_ideal_solar_cell_0.5_μm_thick_by_direct_absorption_percent": 18.4}, "ground_state": {"method": "r²SCAN+U+rVV10", "program": "dft", "energy_above_hull_meV_per_atom": 10, "magnetic_order": "antiferromagnetic"}, "notes_on_the_results": {"notes": ["Every transition is moved up by 1.05 eV, which makes the least direct gap 1.87 eV, as in HSE06. That is also its band gap.", "The transition across r²SCAN+U+rVV10's least direct gap is forbidden or nearly so: its Kane energy 2|p|²/m is under 0.01 eV. No transition at that point up to 3.0 eV higher has a mean Kane energy of 1 eV.", "The polarisations' onsets lie close together: their spread, from where one reaches 1 per μm to where all do, is 0.03 eV.", "Up to 9 eV, the mean ε₂, smoothed by 0.1 eV, has peaks of 0.41 at 2.0 eV, 0.61 at 2.5 eV, 6.5 at 3.6 eV and 4.9 at 5.4 eV.", "Light of 589 nm lies above the direct gap, so the index there is the real part of a complex one, which we haven't tested and which can change fast with the wavelength. The mean index doesn't rise from 656 nm to 486, where it is 2.51 and 2.50, so it has no Abbe number.", "Sunlight (AM1.5G) offers 17.8 mA/cm² above the band gap of 1.87 eV, of which a film 500 nm thick on a mirror, with no reflection at its front, absorbs 12.8. With only the radiative loss of a perfect absorber with that gap, a film's efficiency would be 18.4%. That is as uncertain as the absorption near the edge.", "The shift exceeds the gap that it corrects, so the strength of the absorption near the edge is uncertain. Where that absorption is strong, the index is uncertain too, even at long wavelengths. In a magnet one shift for all transitions is crude, and those within an ion's own shell, which colour many such crystals, are missing. Local fields would lower the index and the absorption most for light polarised perpendicular to its layers. In our tests on four layered semiconductors, that index less the one within the layers was 0.2 to 0.6 too high, so a large birefringence may be half the real one, and a small one many times too small or of the wrong sign.", "The remaining notes are on the crystal's structure and ground state.", "The crystal has moments on Pd, which has no U, and in our tests on such compounds the gap in r²SCAN+U+rVV10 was typically a third of HSE06's."]}, "run_times": {"this_property": ["HSE06 single point with band energies (32 atoms, 12 k-points, bands at 8 k-points, spin-polarised): 93 s on 32 vCPUs (Intel Xeon).", "r²SCAN+U+rVV10 single point with independent-particle optics (32 atoms, 54 k-points, 328 bands, k·p interpolation between the k-points, spin-polarised): 4.0 min on 16 vCPUs (Intel Xeon).", "r²SCAN+U+rVV10 single point with independent-particle optics (32 atoms, 54 k-points, 1 k-point for the optics, 86 empty bands, spin-polarised): 2.0 min on 16 vCPUs (Intel Xeon).", "Together these used 2.4 vCPU-hours."]}}